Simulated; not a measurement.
{"formula": "AgPtTeO6", "space_group": "C2/c", "property": "phonon spectrum", "method": {"name": "harmonic phonons by finite displacements in r²SCAN", "program": "The DFT code for the forces and phonopy 4.13 for the interpolation, with our own scripts for the force constants and sums", "known_error": "In our tests of r²SCAN on magnetic insulators, mostly with a U, the highest optical frequency at Γ, without any longitudinal shift, was typically 1% from the measured one and at worst 35% (17 crystals), and the entropy, which lacks the spins' part, up to 22% too low (4)."}, "notes": ["The force constants are from frozen waves at 6 distinct wavevectors, on a superlattice that is at least 10 Å across. The softest waves were calculated again with more k-points.", "The sums over the modes are given whether or not the crystal survives to each temperature, and leave out anharmonicity, thermal expansion and the spins' part.", "An instability between the calculated wavevectors could be missed, as could a weak one to a uniform strain.", "The Debye temperature is that of a Debye spectrum with the same mean frequency, and can lie far from the usual one, which rests on the sound waves.", "The dispersion's lines are in the reciprocal axes of the conventional cell, and run from Γ up to the wave that doubles the primitive cell. A point with * is interpolated, which is least sure for the lowest branches, and can make a real mode imaginary. Without the LO–TO splitting, its longitudinal modes may be too low at ζ = 0, and any interpolated point is less sure.", "Wavevectors q are in the reciprocal axes of the conventional cell. After ≡ comes the shortest equivalent one.", "The values leave out spin–orbit coupling.", "The remaining notes are on the crystal's structure and ground state.", "r²SCAN can choose the wrong magnetic order, or give one to a crystal that really has none."], "caution": "Some of these results are doubtful; see the notes after them.", "structure": {"cell": {"a": 5.298, "b": 8.891, "c": 9.653, "beta": 95.99}, "sites": [["Ag", "4a", 0, 0, 0], ["Pt", "4e", 0, 0.3301, 0.25], ["Te", "4e", 0, 0.6638, 0.25], ["O", "8f", 0.118, 0.4991, 0.6407], ["O", "8f", 0.1608, 0.1855, 0.6392], ["O", "8f", 0.1728, 0.1797, 0.1353]], "relaxed_in": "r²SCAN", "starting_structure": "a calculated one from the Alexandria database"}, "values": {"has_imaginary_modes": false, "highest_frequency_cm-1": 665, "optical_frequencies_at_gamma_cm-1": [47, 47, 88, 94, 100, 131, 133, 154, 165, 168, 174, 206, 229, 230, 235, 255, 262, 287, 287, 288, 290, 314, 322, 324, 327, 331, 345, 501, 508, 513, 518, 530, 532, 544, 555, 565, 578, 578, 583, 587, 587, 592, 594, 604, 616, 624, 624, 634, 651, 658, 658], "frequencies_at_zone_boundary_cm-1": {"q = (0, 0, 1/2)": [26, 26, 32, 32, 61, 61, 100, 100, 146, 146, 152, 152, 171, 171, 216, 216, 233, 233, 259, 259, 287, 287, 289, 289, 318, 318, 327, 327, 338, 338, 503, 503, 516, 516, 540, 540, 546, 546, 565, 565, 581, 581, 586, 586, 591, 591, 613, 613, 631, 631, 640, 640, 658, 658], "q = (1, 0, 0) ≡ (0, 1, 0)": [60, 79, 86, 87, 90, 92, 103, 124, 125, 126, 136, 157, 174, 185, 210, 215, 215, 220, 240, 244, 244, 273, 279, 283, 307, 311, 330, 333, 352, 358, 511, 518, 520, 524, 527, 533, 538, 557, 570, 572, 580, 586, 592, 594, 595, 602, 607, 612, 616, 636, 637, 646, 664, 664], "q = (1, 0, 1/2) ≡ (0, 1, 1/2)": [73, 73, 88, 88, 90, 90, 113, 113, 127, 127, 145, 145, 181, 181, 208, 208, 223, 223, 240, 240, 257, 257, 284, 284, 308, 308, 330, 330, 356, 356, 514, 514, 522, 522, 530, 530, 556, 556, 570, 570, 572, 572, 594, 594, 598, 598, 610, 610, 629, 629, 642, 642, 664, 664], "q = (1/2, 1/2, 0)": [74, 77, 80, 80, 87, 100, 107, 114, 126, 130, 137, 150, 176, 181, 196, 209, 218, 239, 249, 253, 256, 262, 278, 280, 286, 307, 331, 332, 347, 362, 504, 508, 516, 526, 532, 541, 545, 554, 571, 575, 580, 585, 589, 592, 596, 601, 602, 616, 616, 631, 634, 654, 656, 665], "q = (1/2, 1/2, 1/2)": [77, 78, 79, 80, 92, 94, 110, 113, 126, 133, 141, 141, 176, 179, 199, 201, 229, 233, 251, 251, 262, 264, 274, 274, 297, 302, 330, 333, 355, 355, 505, 507, 520, 521, 535, 536, 556, 564, 568, 573, 574, 575, 586, 592, 597, 597, 605, 615, 621, 628, 642, 650, 660, 662]}, "dispersion_cm-1": {"(ζ, 0, 0)": {"ζ = 0": [0, 0, 0, 47, 47, 88, 94, 100, 131, 133, 154, 165, 168, 174, 206, 229, 230, 235, 255, 262, 287, 287, 288, 290, 314, 322, 324, 327, 331, 345, 501, 508, 513, 518, 530, 532, 544, 555, 565, 578, 578, 583, 587, 587, 592, 594, 604, 616, 624, 624, 634, 651, 658, 658], "ζ = 1/2*": [72, 75, 93, 93, 99, 99, 113, 120, 132, 133, 139, 143, 158, 162, 206, 210, 215, 222, 254, 257, 262, 270, 277, 281, 300, 302, 319, 330, 349, 363, 503, 504, 520, 521, 535, 545, 558, 561, 564, 569, 570, 576, 581, 582, 600, 607, 609, 613, 623, 628, 644, 650, 658, 664], "ζ = 1": [60, 79, 86, 87, 90, 92, 103, 124, 125, 126, 136, 157, 174, 185, 210, 215, 215, 220, 240, 244, 244, 273, 279, 283, 307, 311, 330, 333, 352, 358, 511, 518, 520, 524, 527, 533, 538, 557, 570, 572, 580, 586, 592, 594, 595, 602, 607, 612, 616, 636, 637, 646, 664, 664]}, "(0, ζ, 0)": {"ζ = 0": [0, 0, 0, 47, 47, 88, 94, 100, 131, 133, 154, 165, 168, 174, 206, 229, 230, 235, 255, 262, 287, 287, 288, 290, 314, 322, 324, 327, 331, 345, 501, 508, 513, 518, 530, 532, 544, 555, 565, 578, 578, 583, 587, 587, 592, 594, 604, 616, 624, 624, 634, 651, 658, 658], "ζ = 1/2*": [32, 50, 69, 77, 89, 96, 109, 111, 126, 138, 146, 152, 159, 160, 209, 218, 227, 229, 247, 263, 263, 273, 293, 295, 303, 309, 327, 338, 343, 348, 515, 515, 518, 523, 529, 537, 547, 551, 553, 566, 573, 578, 588, 595, 595, 600, 601, 617, 629, 633, 635, 648, 660, 663], "ζ = 1": [60, 79, 86, 87, 90, 92, 103, 124, 125, 126, 136, 157, 174, 185, 210, 215, 215, 220, 240, 244, 244, 273, 279, 283, 307, 311, 330, 333, 352, 358, 511, 518, 520, 524, 527, 533, 538, 557, 570, 572, 580, 586, 592, 594, 595, 602, 607, 612, 616, 636, 637, 646, 664, 664]}, "(0, 0, ζ)": {"ζ = 0": [0, 0, 0, 47, 47, 88, 94, 100, 131, 133, 154, 165, 168, 174, 206, 229, 230, 235, 255, 262, 287, 287, 288, 290, 314, 322, 324, 327, 331, 345, 501, 508, 513, 518, 530, 532, 544, 555, 565, 578, 578, 583, 587, 587, 592, 594, 604, 616, 624, 624, 634, 651, 658, 658], "ζ = 1/4*": [14, 16, 33, 41, 42, 81, 96, 101, 136, 138, 152, 163, 168, 173, 209, 225, 231, 235, 256, 261, 287, 287, 288, 290, 315, 321, 325, 329, 331, 343, 501, 506, 514, 518, 534, 535, 543, 556, 561, 573, 579, 584, 587, 588, 589, 592, 606, 617, 626, 629, 633, 648, 658, 658], "ζ = 1/2": [26, 26, 32, 32, 61, 61, 100, 100, 146, 146, 152, 152, 171, 171, 216, 216, 233, 233, 259, 259, 287, 287, 289, 289, 318, 318, 327, 327, 338, 338, 503, 503, 516, 516, 540, 540, 546, 546, 565, 565, 581, 581, 586, 586, 591, 591, 613, 613, 631, 631, 640, 640, 658, 658]}}, "density_of_states": {"bin_width_cm-1": 40, "percent_of_modes": [1, 5, 9, 9, 3, 7, 8, 7, 7, 1, 0, 0, 5, 9, 14, 10, 6]}, "mean_frequency_cm-1": 370, "mean_frequency_by_element_cm-1": {"Ag": 129, "Pt": 197, "Te": 237, "O": 462}, "debye_temperature_of_the_mean_frequency_K": 710, "widest_gap_cm-1": 135, "branch_groups": [{"branches": 30, "range_cm-1": [0, 366], "kinetic_energy_percent": {"O": 44, "Ag": 20, "Pt": 18, "Te": 18}}, {"branches": 24, "range_cm-1": [501, 665], "kinetic_energy_percent": {"O": 94}}], "zero_point_energy_meV_per_atom": 68.9, "vibrational_free_energy_meV_per_atom": {"50 K": 69, "100 K": 67, "200 K": 57, "298 K": 41, "600 K": -45, "1000 K": -214}, "vibrational_entropy_J_per_K_mol_atoms": {"50 K": 1.6, "100 K": 5.3, "200 K": 12.9, "298 K": 19.5, "600 K": 34.3, "1000 K": 46.4}, "isochoric_heat_capacity_J_per_K_mol_atoms": {"50 K": 3.3, "100 K": 7.7, "200 K": 14.5, "298 K": 18.6, "600 K": 23.0, "1000 K": 24.2}, "isochoric_specific_heat_at_298_K_J_per_g_K": 0.318, "mean_on_site_force_constant_N_per_m": {"Ag": 126, "Pt": 698, "Te": 589, "O": 228}, "rms_displacement_along_one_axis_at_298_K_Å": {"Ag": 0.082, "Pt": 0.065, "Te": 0.066, "O": 0.087}, "rms_displacement_along_one_axis_at_0_K_Å": {"Ag": 0.038, "Pt": 0.027, "Te": 0.029, "O": 0.055}, "rms_displacement_by_axis_at_298_K_Å": {"Ag": {"a": 0.09, "b": 0.071, "c": 0.086}, "Pt": {"a": 0.058, "b": 0.057, "c": 0.078}, "Te": {"a": 0.059, "b": 0.058, "c": 0.078}, "O": {"a": 0.083, "b": 0.082, "c": 0.096}}}, "ground_state": {"method": "r²SCAN", "program": "dft", "energy_above_hull_meV_per_atom": 0, "magnetic_order": "antiferromagnetic"}, "notes_on_the_results": {"notes": ["With so small a gap the electrons are smeared by 0.15 eV, as a metal's are, which can put some of them across it.", "The band gap in r²SCAN is too small for Born charges, so the LO–TO splitting is left out near Γ, and the top of each band of modes may be too low. So may the highest frequency, and any gap between the bands may be too wide or not be real.", "The zone's boundary is listed only where a wave doubles the cell. The softest mode there has 40% of its kinetic energy on Pt, 27% on Te, 19% on O and 14% on Ag.", "The forces are those of its calculated antiferromagnetic order at 0 K.", "The remaining notes are on the crystal's structure and ground state.", "The crystal's relaxation began in space group P-31c with 18 atoms in the primitive cell, and didn't keep that symmetry.", "Without a U, the gap in r²SCAN of a compound with moments on an open d shell can be several times too narrow."]}, "run_times": {"this_property": ["r²SCAN single point, 149 runs (spin-polarised): from 33 s (18 atoms, 240 k-points) to 4.2 min (36 atoms, 240 k-points) on 16 vCPUs (AMD EPYC), summing to 4.8 h.", "phonopy, phonon spectrum and thermal properties from given force constants (18 atoms): 2 s on 4 vCPUs (AMD EPYC).", "phonopy, phonon density of states from given force constants (18 atoms): 2 s on 4 vCPUs (AMD EPYC).", "phonopy, phonon dispersion from given force constants (18 atoms): 1 s on 4 vCPUs (AMD EPYC).", "Together these used 77 vCPU-hours."]}}